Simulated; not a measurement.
{"formula": "BaY6Si3B6O24F2", "space_group": "P3m1", "property": "Seebeck coefficient against doping and temperature", "of": {"carriers": "holes"}, "method": {"name": "Boltzmann equation at a constant relaxation time, on r²SCAN's bands with spin–orbit coupling", "program": "The DFT code and BoltzTraP2 26.3.1", "known_error": "In our only tests with gaps over 1 eV in r²SCAN, on three oxides and TiCoSb, whose gaps reach 2.2 eV, it fell short of all 14 measured coefficients, typically by a third. Our checks add no k-points between the lines that a note describes, so a value can occasionally be off by several times what they show, above all where many bands cross near an edge, as in a supercell."}, "notes": ["Each mass is that of one parabolic band with as many holes and the same conductivity or Seebeck coefficient.", "The values without an axis are for grains of all orientations side by side.", "While one sign of carrier conducts, the coefficient depends on how the relaxation time changes with energy, and not on its length. The second set of values has scattering in proportion to the density of states, which in doped crystals missed measurements by more, nearly always falling short, and sometimes had the wrong sign.", "Doping only moves the Fermi level in the static crystal's bands, which is crude at 10²¹ per cm³. Phonon drag and polarons are left out, and whether the crystal can be so doped or so heated isn't calculated.", "The remaining notes are on the crystal's structure and ground state.", "The gap in r²SCAN is typically 20 to 30% too narrow, by our tests."], "caution": "Some of these results are doubtful; see the notes after them.", "structure": {"cell": {"a": 10.644, "c": 4.687}, "sites": [["Ba", "1a", 0, 0, -0.0074], ["Y", "3d", 0.2151, 0.7849, 0.0511], ["Y", "3d", 0.7842, 0.2158, 0.0038], ["Si", "3d", 0.4927, 0.5073, 0.6022], ["B", "6e", 0.2505, 0.0002, 0.5223], ["O", "3d", 0.1105, 0.8895, 0.4007], ["O", "3d", 0.4262, 0.5738, 0.8221], ["O", "3d", 0.5694, 0.4306, 0.7713], ["O", "3d", 0.856, 0.144, 0.4076], ["O", "6e", 0.002, 0.263, 0.8243], ["O", "6e", 0.0261, 0.3922, 0.3806], ["F", "1b", "1/3", "2/3", 0.2585], ["F", "1c", "2/3", "1/3", 0.2064]], "relaxed_in": "r²SCAN", "starting_structure": "a calculated one from the Materials Project"}, "values": {"net_doping_per_cm3": [1e+18, 1e+19, 1e+20, 1e+21], "seebeck_coefficient_microvolt_per_K": {"300 K": [831, 633, 434, 233], "600 K": [863, 665, 466, 266], "900 K": [880, 682, 483, 283]}, "seebeck_coefficient_with_scattering_by_density_of_states_microvolt_per_K": {"300 K": [859, 660, 462, 260], "600 K": [877, 678, 480, 278], "900 K": [892, 694, 495, 295]}, "seebeck_coefficient_by_axis_microvolt_per_K": {"a": {"300 K": [829, 631, 432, 231], "600 K": [858, 659, 460, 260], "900 K": [872, 674, 475, 275]}, "c": {"300 K": [845, 646, 448, 250], "600 K": [897, 698, 500, 301], "900 K": [921, 722, 524, 324]}}, "conductivity_over_relaxation_time_1e18_per_ohm_m_s": {"300 K": [0.0018, 0.018, 0.18, 1.8], "600 K": [0.0015, 0.015, 0.15, 1.5], "900 K": [0.0013, 0.013, 0.13, 1.2]}, "conductivity_over_relaxation_time_by_axis_1e18_per_ohm_m_s": {"a": {"300 K": [0.0024, 0.024, 0.24, 2.4], "600 K": [0.002, 0.02, 0.2, 1.9], "900 K": [0.0016, 0.016, 0.16, 1.5]}, "c": {"300 K": [0.00062, 0.0062, 0.062, 0.61], "600 K": [0.00063, 0.0063, 0.063, 0.63], "900 K": [0.00063, 0.0063, 0.063, 0.63]}}, "fermi_level_below_the_valence_band_top_eV": {"300 K": [-0.21, -0.15, -0.09, -0.02], "600 K": [-0.44, -0.32, -0.2, -0.08], "900 K": [-0.69, -0.51, -0.33, -0.15]}, "conductivity_mass_in_electron_masses": {"300 K": [15, 15, 15, 16], "600 K": [19, 19, 19, 19], "900 K": [22, 22, 22, 23]}, "seebeck_mass_in_electron_masses": {"300 K": [14, 14, 14, 13], "600 K": [8.7, 8.7, 8.7, 8.3], "900 K": [6.7, 6.7, 6.6, 6.4]}, "highest_power_factor_over_relaxation_time_1e10_W_per_m_K2_s": {"300 K": 9.7, "600 K": 10, "900 K": 9.9}, "doping_at_that_power_factor_per_cm3": {"300 K": 1e+21, "600 K": 1e+21, "900 K": 1e+21}, "seebeck_coefficient_at_that_power_factor_microvolt_per_K": {"300 K": 233, "600 K": 266, "900 K": 283}, "gap_of_these_bands_eV": 5.92}, "ground_state": {"method": "r²SCAN", "program": "dft", "energy_above_hull_meV_per_atom": 0, "magnetic_order": "none"}, "notes_on_the_results": {"notes": ["The holes are so heavy that they may hop rather than move in bands, which the calculation assumes.", "The bands have a gap of 5.92 eV, against a gap of 5.92 eV without spin–orbit coupling.", "Within 0.3 eV of their top, the valence bands have maxima at A (one valley, shared by 2 bands), at A (one valley, 0.02 eV lower), at A (one valley, 0.11 eV lower), at a point near k = (0.33, 0.33, 0.25) (4 valleys, in one spin–orbit branch, 0.11 eV lower) and further off at other points. Here k is in the reciprocal axes of the conventional cell. Valleys with a barrier of under 15 meV between them count as one. Where the coupling parts the spins, a valley that is named for a point may lie beside it. Where two bands cross, the interpolation can make the crossing look like a valley.", "The sums count the calculated bands' states within 1.2 eV of the band edges, with BoltzTraP2's limit on the Fermi function's argument (fd._FD_XMAX) set to 60. For the second set, our script finds the mean squared velocity at each energy in bins of 0.005 meV, on up to eight randomly shifted k-meshes.", "BoltzTraP2 interpolated the bands from 395 k-points that symmetry leaves distinct, and misses further points near the edges by about 1 meV. The crystal's lattice planes lie up to 9.2 Å apart, so each k-point near a band edge was put on a line of 16 across the zone, at right angles to those planes. As a check, the sums were repeated with lines of half as many, with other random shifts. That changes the given tables of Seebeck coefficients and conductivities by 2% or less, with a coefficient's size taken as at least 86 μV/K and at most 500.", "The highest power factor is sought among the dopings of 10¹⁷ to 10²¹ per cm³ that give the coefficient the carriers' own sign, and leave the Fermi level within 0.5 eV of the gap. At 300, 600 and 900 K it is still rising at one of those limits."]}, "run_times": {"this_property": ["r²SCAN+SOC single point with band energies, 2 runs (42 atoms, 36 k-points): 54 s (bands at 20 k-points) and 2.5 min (bands at 64 k-points) on 16 vCPUs (AMD EPYC).", "r²SCAN+SOC single point with band energies, 3 runs (42 atoms, 36 k-points, bands at 119 k-points): 8.1 to 10 min each on 16 vCPUs (Intel Xeon), summing to 27 min.", "BoltzTraP2, band interpolation and Boltzmann transport, 2 runs (42 atoms, 60 bands): 60 s (187 irreducible k-points) and 81 s (395 irreducible k-points) on 4 vCPUs (AMD EPYC).", "BoltzTraP2, band interpolation and search for valleys (42 atoms, 60 bands, 44 irreducible k-points): 3 s on 4 vCPUs (AMD EPYC).", "Together these used 8.2 vCPU-hours."]}}